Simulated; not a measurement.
{"formula": "Li6Sr3Nb2O11", "space_group": "Pmma", "property": "band gap under pressure", "method": {"name": "r²SCAN, from cells of slightly less and more volume with the shape and atoms relaxed, at 0 K", "program": "dft", "known_error": "In our tests of r²SCAN on nine mostly stiff crystals without moments, the gap's dE/d ln V was on average 1.0 eV from the measured one and its dE/dP 7 meV per GPa, though a soft crystal's error per GPa can be many times that."}, "notes": ["The remaining notes are on the crystal's structure and ground state.", "In a wide-gap oxide of Ti, V, Nb, Ta, Mo or W, the gap in r²SCAN is typically 0 to 15% below the measured edge of absorption, by our tests."], "caution": "Some of these results are doubtful; see the notes after them.", "values": {"gap_slope_with_pressure_meV_per_GPa": 5.4, "gap_slope_with_log_volume_eV": -0.55, "least_direct_gap_slope_with_log_volume_eV": -1.24, "hydrostatic_bulk_modulus_GPa": 102}, "structure": {"cell": {"a": 10.56, "b": 8.325, "c": 5.815}, "sites": [["Li", "4g", 0, 0.3557, 0], ["Li", "4k", 0.25, 0.1459, 0.1498], ["Li", "4k", 0.25, 0.3153, 0.7808], ["Sr", "2e", 0.25, 0, 0.6176], ["Sr", "4h", 0, 0.2635, 0.5], ["Nb", "2a", 0, 0, 0], ["Nb", "2f", 0.25, 0.5, 0.2615], ["O", "2f", 0.25, 0.5, 0.9427], ["O", "4i", 0.1069, 0, 0.2815], ["O", "4j", 0.0604, 0.5, 0.2509], ["O", "4k", 0.25, 0.3012, 0.43], ["O", "8l", 0.1108, 0.1743, 0.8684]], "relaxed_in": "r²SCAN", "starting_structure": "a measured one from the Crystallography Open Database"}, "ground_state": {"method": "r²SCAN", "program": "dft", "energy_above_hull_meV_per_atom": 0, "band_gap_eV": 4.11, "magnetic_order": "none"}, "notes_on_the_results": {"notes": ["With 2% less and more volume (steps of 0.02 in ln V), and the shape and atoms relaxed, the pressure changes by +2.12 and −1.94 GPa, which is a bulk modulus of 102 GPa. Each 1% of volume changes a by 0.33%, b by 0.33% and c by 0.34%.", "The r²SCAN gap changes by +11 meV when squeezed and by −11 meV when stretched, so dE/d ln V is −0.55 eV and dE/dP is 5.4 meV per GPa.", "The least direct gap changes by +25 meV when squeezed and by −25 meV when stretched, so its dE/d ln V is −1.24 eV and its dE/dP is 12.3 meV per GPa.", "A slope of under 1 eV in the volume is within the method's error, so even its sign is unsure."]}, "run_times": {"this_property": ["r²SCAN relaxation in a fixed cell, 6 runs (44 atoms, 90 k-points): from 17 s (2 steps) to 62 s (3 steps) on 16 vCPUs, summing to 3.9 min.", "r²SCAN single point with band energies, 3 runs (44 atoms, 24 k-points, bands at 53 k-points): 19 to 30 s each on 16 vCPUs, summing to 73 s.", "Together these used 82 vCPU-minutes."]}}